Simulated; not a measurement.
{"formula": "SrRuO3", "space_group": "I4/mcm", "property": "dilute substitutional solute", "of": {"solute": "Si"}, "method": {"name": "r²SCAN supercell, relaxed in a fixed cell and corrected for its strain", "program": "dft", "known_error": "In pure non-magnetic metals, plain r²SCAN missed 22 measured heats of solution by 0.13 eV on average and up to 0.5, 32 changes of volume by 0.6 Å³ and up to 3.8, with transition metals' the worst, and 18 bindings with a vacancy by 0.07 eV and up to 0.2, and all three heats at saturation were 0.3 to 0.7 eV too high; no compound was checked; no magnet was checked in this functional."}, "notes": ["One atom of Si took the place of one of Ru or Sr or O in a ferromagnetic supercell of 60 atoms that repeats every 9.6 Å, and the atoms were relaxed in the fixed cell. Each of four unlike sites was calculated.", "An element's sites are numbered in the order in which the structure lists them.", "The remaining notes are on the crystal's structure and ground state.", "A real form can lie above another if it is made at high pressure or temperature. DFT can also misrank two forms, as r²SCAN puts rutile above anatase, and hcp Co above bcc.", "Without a U, r²SCAN can turn an insulating oxide or halide with moments into a metal.", "r²SCAN can give a metal moments that are too large, or that the real one lacks, and can choose the wrong order."], "caution": "The crystal's structure or ground state is in some doubt; see the notes after the results.", "structure": {"cell": {"a": 5.519, "c": 7.965}, "sites": [["Sr", "4b", 0, 0.5, 0.25], ["Ru", "4c", 0, 0, 0], ["O", "4a", 0, 0, 0.25], ["O", "8h", 0.2059, 0.7059, 0]], "relaxed_in": "r²SCAN", "starting_structure": "a calculated one from the Materials Project"}, "values": {"replaces": "Ru", "heat_of_solution_from_its_element_eV": -5.5, "chemical_potential_of_the_replaced_atom_for_that_heat_from_its_element_eV": -1.12, "heat_of_solution_at_saturation_eV": 1.81, "change_of_volume_Å3_per_solute_atom": -11.1}, "ground_state": {"method": "r²SCAN", "program": "dft", "energy_above_hull_meV_per_atom": 6, "magnetic_order": "ferromagnetic"}, "notes_on_the_results": {"notes": ["Its heat of solution on Ru is −5.50 eV, counted from Si (space group Fd-3m), so dissolving it gives off heat. That is for the growth of the host that favours the solute most, with a chemical potential, counted from the element at 0 K, of −1.12 eV for Ru, in equilibrium with solid Sr₅Ru₄O₁₅ (structure by analogy). The heat would be −0.47 eV on Sr, 3.50 eV on O2 and 4.09 eV on O1, in the growth that favours each. So those differences needn't be site preferences. The Si prefers the site of Ru to that of Sr by 5.04 eV where the host is grown poorest in Ru or Sr, and the site of Ru to that of Sr by 4.88 eV where it is poorest in O. At saturation the heat on Ru is 1.81 eV, with chemical potentials, counted from the elements at 0 K, of −7.58 eV for Si and −1.38 eV for Ru, in equilibrium with solid RuO₂ from the Materials Project and solid Sr₂SiO₄ from the Materials Project. The higher the heat at saturation, the less dissolves.", "With the Si on Ru, relaxing moves the nearest atoms: 6 O by 0.15 Å inwards on average. The Si stays on the site, and as nearest neighbours has 6 O at 1.81 to 1.88 Å. By the cell's stress and the host's bulk modulus, each atom of Si would shrink the crystal by 11.1 Å³, or 91% of a mean atom's volume. For the fixed cell's strain, 0.07 eV has been taken off its energy there. For a large misfit, larger cells changed the heats by up to 0.2 eV in our three tests, and may change them by more. The solute is set against the supercell relaxed without it, which lies 0.09 eV under the undistorted crystal. The Si has next to no moment. It changes the crystal's net moment by −2.10 μB.", "On Sr the Si would change the volume by +2.0 Å³, ends 1.04 Å off the site, has a moment of 0.11 μB against the host's, and has 3 O at 1.69 Å. On O1 it would change the volume by +16.7 Å³, has next to no moment, and has 2 Ru at 2.06 Å.", "With the Si on O2, a check fails. One Sr lies 6.2 Å away, about as far as the supercell reaches, yet its bond to one O, which is 4.6 Å from the defect, goes from 3.03 to 2.68 Å. So the distortion may be that of the defect and its copies together, and a lone one's may differ. That bears only on a much dearer site's figure.", "No site between the atoms was calculated. Each cell was relaxed again after the Si had been pushed 0.3 Å off its place, so that no symmetry could hold it. That gained no more than 0.02 eV. A lower form may still have been missed. Zero-point motion and the entropy of vibrations are left out.", "The remaining notes are on the crystal's structure and ground state.", "The crystal lies 6 meV per atom above another structure of this formula, one from the Materials Project in space group Pnma.", "The Ru ions lie on a symmetry axis and, by a rough count from the net moment, may have their d level partly filled, and no run started from a Jahn–Teller distortion that alternates from ion to ion. So r²SCAN could have missed a gap that needs such a distortion, or an order of the orbitals or charges.", "The ground state leaves out spin–orbit coupling, which is strong on Ru, and can change or remove the moments, and with them the order and any gap."]}, "run_times": {"this_property": ["Choice of a supercell: 2 s on 16 vCPUs (AMD EPYC).", "r²SCAN single point, 9 runs (spin-polarised): from 26 s (10 atoms, 1,296 k-points) to 12 min (60 atoms, 216 k-points) on 16 vCPUs (AMD EPYC), summing to 57 min.", "r²SCAN single point, 2 runs (60 atoms, 216 k-points, spin-polarised): 7.0 to 7.6 min each on 32 vCPUs (AMD EPYC).", "r²SCAN relaxation in a fixed cell, 12 runs (60 atoms, 3×3×3 k-mesh, spin-polarised): from 84 s (5 steps) to 6.2 min (15 steps) on 16 vCPUs (AMD EPYC), summing to 38 min.", "Together these used 33 vCPU-hours.", "Its runs, timed or not, include those on the perfect crystal, but not any shared ones behind its elements' energies and its competing phases."]}}